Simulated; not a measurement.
{"formula": "Sr6Te5Se", "space_group": "C2/m", "property": "phonon spectrum", "method": {"name": "harmonic phonons by finite displacements in r²SCAN+rVV10", "program": "The DFT code for the forces and phonopy 4.13 for the interpolation, with our own scripts for the force constants and sums", "known_error": "In our tests of r²SCAN on insulators without moments, the highest optical frequency at Γ, without any longitudinal shift, was typically 1.3% from the measured one (91 crystals) and the entropy at 298 K 1.2% (62), with nine in ten within about 6 and 4%, but one soft polar mode was 30% too low."}, "notes": ["The force constants are from frozen waves at 6 distinct wavevectors, on a superlattice that is at least 16 Å across.", "The LO–TO splitting is from Born charges and ε∞ found by perturbation theory with r²SCAN.", "The optical frequencies at Γ are without the shift of the longitudinal modes.", "The sums over the modes are given whether or not the crystal survives to each temperature, and leave out anharmonicity and thermal expansion.", "An instability between the calculated wavevectors could be missed, as could a weak one to a uniform strain.", "The Debye temperature is that of a Debye spectrum with the same mean frequency, and can lie far from the usual one, which rests on the sound waves.", "The dispersion's lines are in the reciprocal axes of the conventional cell, and run from Γ up to the wave that doubles the primitive cell. A point with * is interpolated, which is least sure for the lowest branches, and can make a real mode imaginary. At ζ = 0 the longitudinal modes have their shift for that direction.", "Wavevectors q are in the reciprocal axes of the conventional cell. After ≡ comes the shortest equivalent one.", "The values leave out spin–orbit coupling.", "The remaining notes are on the crystal's structure and ground state.", "The gap in r²SCAN+rVV10 is typically 20 to 30% too narrow, by our tests.", "With spin–orbit coupling a gap in r²SCAN+rVV10 is usually too narrow, so it needn't be nearer the real one than the gap without."], "structure": {"cell": {"a": 8.083, "b": 13.996, "c": 8.078, "beta": 109.49}, "sites": [["Sr", "4i", 0.259, 0, 0.7451], ["Sr", "8j", 0.2429, 0.3385, 0.7443], ["Te", "2a", 0, 0, 0], ["Te", "4g", 0, 0.3309, 0], ["Te", "4h", 0, 0.1664, 0.5], ["Se", "2d", 0, 0.5, 0.5]], "relaxed_in": "r²SCAN+rVV10", "starting_structure": "a calculated one from the Alexandria database"}, "values": {"has_imaginary_modes": false, "highest_frequency_cm-1": 174, "optical_frequencies_at_gamma_cm-1": [66, 70, 72, 72, 75, 76, 77, 83, 92, 92, 92, 93, 99, 99, 101, 103, 111, 111, 112, 116, 118, 119, 122, 123, 128, 129, 132, 133, 134, 136, 137, 138, 155], "highest_longitudinal_frequency_at_gamma_cm-1": 174, "frequencies_at_zone_boundary_cm-1": {"q = (1, 0, 0) ≡ (0, 1, 0)": [42, 42, 52, 52, 63, 65, 71, 72, 76, 77, 78, 81, 84, 92, 93, 93, 93, 100, 101, 111, 111, 112, 117, 118, 120, 123, 124, 129, 134, 134, 134, 136, 138, 152, 157, 163], "q = (1/2, 1/2, 0)": [44, 46, 58, 61, 63, 65, 66, 71, 75, 82, 82, 86, 87, 88, 89, 91, 92, 97, 102, 110, 115, 119, 120, 121, 123, 125, 125, 129, 129, 130, 134, 135, 139, 141, 155, 159], "q = (1/2, 1/2, 1/2)": [49, 51, 51, 53, 56, 56, 59, 60, 76, 76, 84, 90, 92, 92, 92, 98, 98, 99, 99, 112, 113, 114, 114, 118, 120, 123, 125, 130, 131, 134, 135, 136, 139, 148, 152, 155], "q = (1, 0, 1/2) ≡ (0, 1, 1/2)": [50, 52, 53, 54, 62, 65, 67, 68, 69, 71, 77, 83, 87, 93, 99, 101, 104, 104, 105, 105, 113, 114, 120, 121, 122, 122, 125, 126, 129, 133, 135, 139, 142, 144, 144, 148], "q = (0, 0, 1/2)": [52, 53, 55, 55, 66, 70, 72, 72, 73, 74, 76, 77, 78, 85, 98, 98, 100, 101, 102, 103, 116, 116, 119, 120, 120, 120, 126, 128, 129, 131, 132, 136, 136, 138, 167, 168]}, "dispersion_cm-1": {"(ζ, 0, 0)": {"ζ = 0": [0, 0, 0, 66, 70, 72, 72, 75, 76, 77, 83, 92, 92, 93, 93, 99, 100, 101, 103, 111, 111, 112, 116, 118, 120, 122, 128, 128, 129, 132, 134, 136, 137, 138, 155, 174], "ζ = 1/2*": [51, 52, 54, 54, 64, 66, 67, 70, 71, 74, 77, 78, 82, 91, 98, 100, 101, 103, 104, 105, 114, 115, 120, 120, 121, 123, 124, 127, 129, 132, 134, 136, 138, 143, 145, 167], "ζ = 1": [42, 42, 52, 52, 63, 65, 71, 72, 76, 77, 78, 81, 84, 92, 93, 93, 93, 100, 101, 111, 111, 112, 117, 118, 120, 123, 124, 129, 134, 134, 134, 136, 138, 152, 157, 163]}, "(0, ζ, 0)": {"ζ = 0": [0, 0, 0, 66, 70, 72, 72, 75, 76, 77, 83, 92, 92, 92, 93, 99, 99, 101, 105, 111, 111, 112, 116, 118, 119, 123, 128, 128, 129, 133, 134, 135, 137, 138, 155, 174], "ζ = 1/2*": [22, 33, 43, 58, 60, 66, 69, 72, 76, 80, 81, 87, 89, 90, 94, 97, 100, 101, 103, 107, 110, 115, 117, 120, 120, 124, 125, 125, 134, 134, 135, 138, 138, 146, 149, 171], "ζ = 1": [42, 42, 52, 52, 63, 65, 71, 72, 76, 77, 78, 81, 84, 92, 93, 93, 93, 100, 101, 111, 111, 112, 117, 118, 120, 123, 124, 129, 134, 134, 134, 136, 138, 152, 157, 163]}, "(0, 0, ζ)": {"ζ = 0": [0, 0, 0, 66, 70, 72, 72, 75, 76, 77, 84, 92, 92, 92, 93, 99, 100, 101, 103, 111, 111, 113, 116, 118, 119, 122, 128, 128, 129, 132, 134, 136, 137, 138, 155, 174], "ζ = 1/4*": [28, 28, 38, 67, 70, 70, 71, 72, 76, 77, 78, 80, 82, 97, 98, 100, 101, 101, 103, 104, 115, 115, 116, 117, 120, 121, 125, 129, 130, 132, 133, 134, 137, 139, 160, 172], "ζ = 1/2": [52, 53, 55, 55, 66, 70, 72, 72, 73, 74, 76, 77, 78, 85, 98, 98, 100, 101, 102, 103, 116, 116, 119, 120, 120, 120, 126, 128, 129, 131, 132, 136, 136, 138, 167, 168]}}, "density_of_states": {"bin_width_cm-1": 10, "percent_of_modes": [0, 0, 1, 1, 3, 6, 8, 9, 8, 10, 8, 11, 12, 13, 4, 3, 2, 0]}, "mean_frequency_cm-1": 101, "mean_frequency_by_element_cm-1": {"Sr": 108, "Te": 92, "Se": 109}, "debye_temperature_of_the_mean_frequency_K": 194, "widest_gap_cm-1": 0, "zero_point_energy_meV_per_atom": 18.8, "vibrational_free_energy_meV_per_atom": {"50 K": 18, "100 K": 11, "200 K": -18, "298 K": -59, "600 K": -229, "1000 K": -514}, "vibrational_entropy_J_per_K_mol_atoms": {"50 K": 7.3, "100 K": 19.3, "200 K": 35.0, "298 K": 44.6, "600 K": 61.9, "1000 K": 74.6}, "isochoric_heat_capacity_J_per_K_mol_atoms": {"50 K": 13.1, "100 K": 20.8, "200 K": 23.8, "298 K": 24.4, "600 K": 24.8, "1000 K": 24.9}, "isochoric_specific_heat_at_298_K_J_per_g_K": 0.236, "mean_on_site_force_constant_N_per_m": {"Sr": 65, "Te": 70, "Se": 58}, "rms_displacement_along_one_axis_at_298_K_Å": {"Sr": 0.109, "Te": 0.104, "Se": 0.106}, "rms_displacement_along_one_axis_at_0_K_Å": {"Sr": 0.045, "Te": 0.041, "Se": 0.046}, "rms_displacement_by_axis_at_298_K_Å": {"Sr": {"a": 0.109, "b": 0.109, "c": 0.109}, "Te": {"a": 0.104, "b": 0.104, "c": 0.104}, "Se": {"a": 0.107, "b": 0.106, "c": 0.106}}}, "ground_state": {"method": "r²SCAN+rVV10", "program": "dft", "energy_above_hull_meV_per_atom": 11, "magnetic_order": "none"}, "notes_on_the_results": {"notes": ["The zone's boundary is listed only where a wave doubles the cell. The softest mode there has 61% of its kinetic energy on Te and 39% on Sr.", "The spectrum has no gap wider than 6 cm⁻¹."]}, "run_times": {"this_property": ["r²SCAN+rVV10 single point (12 atoms, 4×4×4 k-mesh): 28 s on 4 vCPUs (AMD EPYC).", "r²SCAN+rVV10 single point, 98 runs: from 8 s (12 atoms, 4×4×4 k-mesh) to 49 s (24 atoms, 32 k-points) on 16 vCPUs (AMD EPYC), summing to 40 min.", "r²SCAN DFPT permittivity and Born charges with their ground state (12 atoms, 36 k-points, further k-points of its own for the field's response): 31 s on 16 vCPUs (AMD EPYC).", "phonopy, phonon spectrum and thermal properties from given force constants (12 atoms): 6 s on 4 vCPUs (Intel Xeon).", "phonopy, phonon density of states from given force constants (12 atoms): 3 s on 4 vCPUs (Intel Xeon).", "phonopy, phonon dispersion from given force constants (12 atoms): 1 s on 4 vCPUs (Intel Xeon).", "Together these used 11 vCPU-hours."]}}